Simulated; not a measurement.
{"formula": "Fe2Ti3Sn(PO4)6", "space_group": "P1", "property": "effective masses", "method": {"name": "r²SCAN+U without spin–orbit coupling or phonons, as the bare bands' conductivity masses, averaged over each edge's carriers at 300 K", "program": "The DFT code and BoltzTraP2 26.3.1"}, "notes": ["A carrier's mass is the harmonic mean over directions.", "The distance to the next band is the least at one k-point, among the states within 0.1 eV of the edge.", "A density-of-states mass is that of one band with both spins which would hold as many carriers.", "The moments are held in their order, which a real crystal may have lost at 300 K. Another order, even of nearly the same energy, can halve or double a heavy mass.", "Values are capped at 50 mₑ. A heavier mass is only rough, and the interpolation's noise can make it far too light.", "These masses can depend strongly on the U, and with the same U two codes differed by a quarter in one of our tests. Real carriers in such a crystal may hop as small polarons, which are left out.", "Coordinates of k are in the reciprocal axes of the conventional cell.", "The remaining notes are on the crystal's structure and ground state.", "In our tests on oxides, the gap in r²SCAN with a U missed measured ones by 0.5 eV on average, and was about as often too wide as too narrow.", "r²SCAN+U can choose the wrong magnetic order, or give one to a crystal that really has none.", "With a U, an order of the d orbitals can distort a crystal far more than it really does."], "caution": "Some of these results are doubtful; see the notes after them.", "values": {"electron_mass_mₑ": "over 50", "electron_masses_by_direction_mₑ": {"at 7° from [111]": "over 50", "at 14° from [1−10]": "over 50", "at 17° from [10−1]": "over 50"}, "electron_density_of_states_mass_mₑ": 13, "effective_density_of_conduction_states_at_300_K_per_cm3": 1.2e+21, "conduction_bottom_at": "zone-boundary point k = (0.5, 0.5, 0.5)", "distance_to_the_next_conduction_band_of_its_spin_eV": 0.25, "distance_to_the_conduction_bottom_of_the_other_spin_eV": 0.34, "hole_mass_mₑ": 43, "hole_masses_by_direction_mₑ": {"at 11° from [111]": 30, "at 6° from [01−1]": 49, "at 25° from [1−1−1]": "over 50"}, "hole_density_of_states_mass_mₑ": 12, "effective_density_of_valence_states_at_300_K_per_cm3": 1e+21, "valence_top_at": "near k = (0.19, 0.23, 0.23)", "distance_to_the_next_valence_band_of_its_spin_eV": 0.02, "distance_to_the_valence_top_of_the_other_spin_eV": 2.67}, "structure": {"cell": {"a": 8.495, "b": 8.571, "c": 8.576, "alpha": 60.71, "beta": 60.97, "gamma": 60.93}, "sites": [["Fe", "1a", 0, 0, 0], ["Fe", "1a", 0.4957, 0.4971, 0.4975], ["Ti", "1a", 0.146, 0.1478, 0.1482], ["Ti", "1a", 0.3591, 0.3586, 0.358], ["Ti", "1a", 0.8587, 0.8588, 0.8596], ["Sn", "1a", 0.6447, 0.6452, 0.6457], ["P", "1a", 0.0486, 0.4544, 0.7582], ["P", "1a", 0.2539, 0.9585, 0.5453], ["P", "1a", 0.4513, 0.7589, 0.0461], ["P", "1a", 0.5465, 0.2538, 0.9601], ["P", "1a", 0.7584, 0.0468, 0.4531], ["P", "1a", 0.9564, 0.5438, 0.2553], ["O", "1a", 0.0032, 0.6106, 0.8228], ["O", "1a", 0.004, 0.3824, 0.1912], ["O", "1a", 0.0687, 0.2596, 0.917], ["O", "1a", 0.0957, 0.9399, 0.7375], ["O", "1a", 0.1057, 0.5036, 0.3291], ["O", "1a", 0.1894, 0.0059, 0.3833], ["O", "1a", 0.241, 0.4424, 0.5954], ["O", "1a", 0.2537, 0.9171, 0.0662], ["O", "1a", 0.3265, 0.1078, 0.5054], ["O", "1a", 0.3849, 0.1876, 0.0075], ["O", "1a", 0.4127, 0.7611, 0.555], ["O", "1a", 0.4409, 0.5952, 0.2355], ["O", "1a", 0.4822, 0.7015, 0.8871], ["O", "1a", 0.506, 0.3257, 0.109], ["O", "1a", 0.5542, 0.413, 0.7636], ["O", "1a", 0.5963, 0.2381, 0.4381], ["O", "1a", 0.6067, 0.8268, 0.002], ["O", "1a", 0.7008, 0.8877, 0.4823], ["O", "1a", 0.7409, 0.0957, 0.9429], ["O", "1a", 0.7577, 0.5524, 0.4144], ["O", "1a", 0.8235, 0.0025, 0.6095], ["O", "1a", 0.8903, 0.4833, 0.6983], ["O", "1a", 0.9174, 0.0679, 0.2578], ["O", "1a", 0.9398, 0.7354, 0.0967]], "relaxed_in": "r²SCAN+U (U = 2.5 eV on Fe and 1.4 eV on Ti)", "starting_structure": "a calculated one from the Materials Project"}, "ground_state": {"method": "r²SCAN+U", "program": "dft", "energy_above_hull_meV_per_atom": 30, "magnetic_order": "ferrimagnetic", "kind_of_order_is_decided_in_this_method": false}, "notes_on_the_results": {"notes": ["Electrons, whose edge lies at the zone-boundary point k = (0.5, 0.5, 0.5): 74 mₑ at 7° from [111], 250 at 14° from [1−10] and 330 at 17° from [10−1], with a harmonic mean of 150. Their density-of-states mass, that of one band with both spins which would hold as many carriers as all their valleys do, is 12.8 mₑ. At the edge's own wavevector, the next band of its spin lies 0.30 eV higher. Among the states within 0.1 eV of the edge, that vertical distance falls to about 0.25 eV. The other spin's edge lies about 0.34 eV higher.", "Holes, whose edge lies at a point near k = (0.19, 0.23, 0.23): 29.5 mₑ at 11° from [111], 48.9 at 6° from [01−1] and 64 at 25° from [1−1−1], with a harmonic mean of 42.9. Their density-of-states mass, that of one band with both spins which would hold as many carriers as all their valleys do, is 11.8 mₑ. At the edge's own wavevector, the next band of its spin lies 0.12 eV lower. Among the states within 0.1 eV of the edge, that vertical distance falls to about 0.02 eV. The other spin's edge lies about 2.67 eV lower.", "HSE06 puts the conduction bottom at zone-boundary point k = (0.5, 0.5, 0), so the electrons' masses may differ from these.", "HSE06 puts the valence top at zone-boundary point k = (0.5, 0.5, 0), so the holes' masses may differ from these.", "The gap of these bands, 0.60 eV, is well under HSE06's, 1.41, but HSE06 can overstate the gaps of such compounds, so either may be the nearer.", "The real crystal may be a metal, without these band edges.", "The remaining notes are on the crystal's structure and ground state.", "The crystal's structure is within 0.1 Å of space group R3.", "The crystal's relaxation began in space group R3 with 36 atoms in the primitive cell, and didn't keep that symmetry.", "The magnetic order is undecided, since the lowest states are too close to rank with confidence."], "on_the_method": {"known_error": "We have no test on magnets or on bands as narrow as its electrons' and holes', whose masses depend strongly on the functional and the U, and whose real carriers often hop as small polarons."}}, "run_times": {"this_property": ["r²SCAN+U single point with band energies, 5 runs (36 atoms, 144 k-points, spin-polarised): from 2.3 min (bands at 1 k-point) to 8.0 min (bands at 320 k-points) on 16 vCPUs, summing to 22 min.", "BoltzTraP2, band interpolation and Boltzmann transport (36 atoms, 8 bands, 116 irreducible k-points): 5 s on 4 vCPUs (AMD EPYC).", "Together these used 5.9 vCPU-hours."]}}